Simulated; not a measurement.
{"formula": "PdAgSb6", "space_group": "C2/m", "property": "plasma frequency and Fermi velocity", "method": {"name": "r²SCAN+rVV10", "program": "The DFT code and BoltzTraP2 26.3.1", "known_error": "In our tests on 28 metals, its plasma frequencies missed the measured ones by 13% in the median and were mostly too high, most of all in the magnets Fe and FeSn, at 1.7 and 2.6 times the measured."}, "notes": ["BoltzTraP2 interpolated the bands from 1025 irreducible k-points. The sums over the Fermi surface are at 300 K, without spin–orbit coupling. The plasma frequency is Drude's, unscreened. All electrons are taken to have one mean free path λ, which isn't calculated. Correlations that make electrons heavier are left out."], "values": {"plasma_frequency_eV": 3.39, "rms_fermi_velocity_1e5_m_per_s": 5.23, "resistivity_times_mean_free_path_1e-16_ohm_m2": 23.9, "lowest_plasma_frequency_eV": 3.19, "highest_plasma_frequency_eV": 3.65, "resistivity_times_mean_free_path_along_best_axis_1e-16_ohm_m2": 20.7, "resistivity_times_mean_free_path_along_worst_axis_1e-16_ohm_m2": 27.0}, "structure": {"cell": {"a": 13.561, "b": 9.574, "c": 9.645, "beta": 134.77}, "sites": [["Pd", "4e", 0.25, 0.25, 0], ["Ag", "4f", 0.25, 0.25, 0.5], ["Sb", "4i", 0.1429, 0, 0.2915], ["Sb", "4i", 0.1572, 0, 0.0049], ["Sb", "8j", 0.0072, 0.3482, 0.8574], ["Sb", "8j", 0.1506, 0.1506, 0.6588]], "relaxed_in": "r²SCAN+rVV10", "starting_structure": "a calculated one from the Alexandria database"}, "ground_state": {"method": "r²SCAN+rVV10", "program": "dft", "energy_above_hull_meV_per_atom": 85, "magnetic_order": "none"}, "notes_on_the_results": {"notes": ["The plasma frequency is 3.65 eV along b, 3.33 along c and 3.19 normal to the bc plane, with a root mean square of 3.39. On their own k-mesh, these sums have 0.45 states per eV and atom at the Fermi level.", "The resistivity times λ is 20.7 × 10⁻¹⁶ Ω m² along b, 24.8 at 4° from c and 27.0 at 4° from the normal to the bc plane, with a harmonic mean of 23.9."]}, "run_times": {"this_property": ["r²SCAN+rVV10 single point with band energies, 7 runs (16 atoms, 105 k-points): from 17 s (bands at 55 k-points) to 2.1 min (bands at 1,025 k-points) on 16 vCPUs, summing to 7.4 min.", "BoltzTraP2, band interpolation and Boltzmann transport, 4 runs (16 atoms, 6 bands): from 4 s (55 irreducible k-points) to 6 s (1,025 irreducible k-points) on 4 vCPUs (AMD EPYC), summing to 20 s.", "Together these used 2.0 vCPU-hours."]}}